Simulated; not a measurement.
{"formula": "BaSbO(BO3)", "space_group": "Pnma", "property": "point defect", "of": {"defect": "Te on Sb's site"}, "method": {"name": "r²SCAN supercell at one k-point, searched from several starting structures in PBEsol, relaxed in VASP, given its energies by single points in our DFT code, corrected for its size, and set against HSE06's band edges", "program": "VASP 6.6.1 for the supercells' structures, with our DFT code for their energies, our DFT code for the band edges and the permittivity, and pydefect 0.10.1 for the correction", "known_error": "Twenty donors' levels were 0.15 eV from measured ones on average, but the seven deeper than 0.1 eV were 0.4 off and the worst 1.4; formation energies were 0.5 eV off for Schottky and Frenkel pairs, nearly all in halides, and a like calculation of neutral oxygen vacancies was 0.8 eV off. All those tests but the oxygen vacancies' had VASP's energies for the supercells, and not our DFT code's. The cells weren't relaxed again in our DFT code, which would usually change the energies only slightly. A capture's relaxation and emission peak are more sensitive to that."}, "notes": ["Charges from +1 to −3 were calculated, in a supercell of 56 atoms whose images lie 10.0 Å apart. There, at one mean-value k-point, away from Γ, VASP relaxed 16 defect structures with PBEsol, and then, with r²SCAN, the best at each charge that the defect held. A relaxation stops, often at its first step in the second functional, once it is predicted to gain under 4 meV more in the first or 8 meV in the second, and that gain is counted. One that runs out of steps may have up to 50 meV left. The size correction (after Kumagai and Oba) uses a static permittivity of 7 to over 200 by axis.", "The remaining notes are on the crystal's structure and ground state.", "The gap in r²SCAN is typically 20 to 30% too narrow, by our tests."], "caution": "Some of these results are doubtful; see the notes after them.", "values": {"host_band_gap_eV": 4.83, "stable_charges": [1, -1, -3], "transition_levels": [{"charges": "+1/-1", "above_valence_band_eV": 2.77, "below_conduction_band_eV": 2.06}, {"charges": "-1/-3", "above_valence_band_eV": null, "below_conduction_band_eV": null}], "formation_energy_with_fermi_level_at_valence_band_top_eV": {"+1": -1.14, "0": 2.04, "-1": 4.41, "-2": 7.54, "-3": null}, "formation_energy_with_fermi_level_in_mid_gap_eV": 1.28, "growth_for_these_energies": {"favours_the_defect": "most", "chemical_potentials_from_elements_at_0_K_eV": {"Te": -0.05, "Sb": -0.32}, "in_equilibrium_with": ["solid BaB₂O₄ from our own calculations", "solid BaTe from the Materials Project", "solid BaSb₂O₆ from the Materials Project", "solid BaSbTe₃ from the Materials Project"]}, "capture_of_a_carrier": {"charge_before": 0, "captures": "electron", "zero_phonon_line_eV": 2.47, "relaxation_energy_eV": 1.38, "mean_phonon_energy_meV": 48, "huang_rhys_factor": 28.4, "classical_barrier_to_nonradiative_capture_eV": 0.22, "emission_peak_if_radiative_eV": 1.09, "emission_width_at_300_K_eV": 0.71}}, "structure": {"cell": {"a": 8.662, "b": 5.076, "c": 9.824}, "sites": [["Ba", "4c", 0.0063, 0.25, 0.1883], ["Sb", "4c", 0.1964, 0.25, 0.5523], ["B", "4c", 0.298, 0.25, 0.9511], ["O", "4c", 0.3036, 0.25, 0.0908], ["O", "4c", 0.4132, 0.25, 0.5802], ["O", "8d", 0.2061, 0.5101, 0.3856]], "relaxed_in": "r²SCAN", "starting_structure": "a guess, made by putting other elements into another crystal's structure, and relaxing or resizing it with learned potentials"}, "ground_state": {"method": "r²SCAN", "program": "our DFT code", "energy_above_hull_meV_per_atom": 0, "magnetic_order": "none"}, "notes_on_the_results": {"notes": ["Aligned by the mean electrostatic potential, HSE06's valence-band top lies 0.50 eV below r²SCAN's, and its conduction-band bottom 0.27 eV above r²SCAN's, whose gap is 4.06 eV with the supercell's settings. These values leave out spin–orbit coupling, which narrows the ground state's gap by 0.02 eV. Unless it is said below, a deep level stays put while those edges move, so its depth changes by that edge's shift.", "The formation energies and levels are from single points in our DFT code with r²SCAN, at the same k-point, on the structures that VASP relaxed: the perfect cell's and the defect's at charges of +1, 0, −1, −2 and −3. The elements' energies are our DFT code's too, as the chemical potentials are. The structures, the spins, the orbitals that decide which states count and the relaxation that follows a capture are VASP's. So are r²SCAN's own gap and band edges above, and the energy by which the perfect crystal traps a carrier, which therefore compares only roughly with the energies here.", "The level (+1/−1) takes more than one electron at once (negative U), and there the charge 0 lies 0.41 eV higher.", "At a charge of +1, it has 3 O at 1.83 to 2.03 Å, where Sb had 3 O at 1.90 to 2.10 Å. At a charge of −1, it has 3 O at 1.93 to 2.21 Å, where Sb had 3 O at 1.90 to 2.10 Å (of which 2 O are now 3.05 Å away), and lies 0.3 Å off the site, and 2 O atoms have moved 0.8 Å away from the defect's site. At a charge of −3, it has 2 O at 2.25 to 2.29 Å, where Sb had 3 O at 1.90 to 2.10 Å (of which 2 O are now 2.95 to 3.53 Å away), and lies 0.3 Å off the site, and 2 O atoms have moved 1.1 to 1.4 Å away from the defect's site.", "At a charge of 0 the defect can capture an electron from the conduction-band bottom, which frees 2.47 eV. The atoms then move, by 3.7 amu^½ Å in mass-weighted distance, and give 1.38 eV to phonons, so the emission peaks at 1.09 eV. Of that relaxation, 0.62 eV is the correction for the cell's size, mostly for the ions' polarisation beyond it. The motion and its forces are only those within the cell. By the forces that set off that motion, the phonons' mean energy is 48 meV, and so the Huang–Rhys factor is 28. That makes the band 0.61 eV wide at half its height in the cold, and 0.71 eV at 300 K. The two states' parabolas cross 0.22 eV up, which is the classical barrier to capture without light. Any error in HSE06's gap passes into these energies. This capture is at the level (0/−1), 2.36 eV above the valence-band top and 2.47 eV below the conduction-band bottom. That isn't among the levels above, since the state at a charge of 0 misses being stable by 0.41 eV where it comes nearest. In that state, with one unpaired electron and 57% of the atoms' spin on one Te, it has 3 O at 1.86 to 2.20 Å, where Sb had 3 O at 1.90 to 2.10 Å (of which 2 O are now 2.72 Å away). Stiff modes rule the phonons' mean energy, so the Huang–Rhys factor is a lower bound. The electron is taken from its band's edge, though by this method it first traps itself in this crystal, by 1.17 eV, which would lower the zero-phonon line by as much. In our tests in GaN, this method's emission peaks were 0.15 to 0.9 eV too low.", "O₂ is taken as no richer than at 1000 K and 1 bar, and all else is at 0 K. With the Fermi level less than 1.14 eV above the valence-band top, or near enough to the conduction-band bottom, its energy is below zero, so it would form until it had pushed the Fermi level back.", "Only the nearest neighbours are listed, so longer bonds may be left out. HSE06 often makes so wide a gap too narrow, by a few tenths of an eV or, in the widest, by over 2 eV, so levels may lie further from one edge or both than is given, and one just inside the true gap may be missed. The edges' error also passes into the formation energies of charged states, and of those with a shallow or localised carrier.", "At one or more charges, the potentials at the distant atoms, on which the correction for the supercell's size is aligned, disagree among themselves. So that correction is unusually uncertain there, and the values that it's likeliest to spoil aren't given."]}, "run_times": {"this_property": ["Our DFT code, r²SCAN single point (28 atoms, 24 k-points): 21 s on 4 vCPUs (Intel Xeon).", "Our DFT code, HSE06 single point with band energies (28 atoms, 18 k-points, bands at 3 k-points): 99 s on 16 vCPUs (Intel Xeon).", "Our DFT code, r²SCAN single point with band energies (28 atoms, 54 k-points, bands at 4 k-points): 33 s on 4 vCPUs (Intel Xeon).", "Our DFT code, r²SCAN DFPT Γ-point phonons, permittivity and Born charges with their ground state (28 atoms, 24 k-points, further k-points of its own for the field's response): 96 s on 16 vCPUs (Intel Xeon).", "pydefect, finite-size charge corrections, 19 runs: 1 to 6 s each on 4 vCPUs, summing to 79 s.", "Our DFT code, r²SCAN single point, 6 runs (56 atoms, 1 k-point): from 14 s (charged cell) to 30 s on 4 vCPUs (Intel Xeon), summing to 2.1 min.", "Its runs, timed or not, include those on the perfect crystal, and any on an element, but not those behind its hull of competing phases."]}}